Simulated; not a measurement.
{"formula": "Ba3Si2B6O16", "space_group": "P-1", "property": "core-level shift in X-ray photoemission", "of": {"line": "O 1s", "reference": "IrO₂, in space group 136"}, "method": {"name": "r²SCAN without spin–orbit coupling, with a core electron taken out of one atom in a supercell of 54 atoms, and the valence electrons relaxed (ΔSCF). Our own script subtracts the reference crystal's result", "program": "VASP 6.6.1, with our DFT code and pydefect 0.10.1 for a charged supercell's images", "known_error": "In our tests on 16 lines of oxides with a gap, 11 shifts were 0.4 to 1.5 eV above the measured ones, by 1.1 on average, and the others, which were Ti's and those of the narrow-gap Bi₂O₂Se, were up to 0.8 below them."}, "notes": ["The hole leaves the supercell charged. The screening part includes a correction of +0.84 eV for its periodic images, with the electrons' permittivity of 2.8 to 2.9 that our DFT code gives in r²SCAN.", "Counted from the valence band's top, as the known error's measurements of such crystals are too, a shift tells as much of that top as of the atom's charge. Counted from the Fermi level, as most spectra are, the line would lie higher by up to that top's real distance from the conduction band. The top is r²SCAN's, whose error differs between kinds of state, so a small shift between two crystals with unlike tops may be the functional's.", "The sites of O are numbered as the structure lists them, and a value without a site is the mean over its atoms.", "A positive shift is a higher binding energy than the reference's. The initial-state part is from the level's depth in the ground state, and the screening part is positive where the hole is screened less well than in the reference. Satellites, vibrations and surfaces are left out.", "The level's depth is from the crystal's own cell, and the screening part from two runs of the supercell with the same settings, with the hole and without. There the hole's atom is a species of its own, and the others may have softer PAW files.", "The reference was calculated at its measured structure.", "The remaining notes are on the crystal's structure and ground state.", "The gap in r²SCAN is typically 20 to 30% too narrow, by our tests."], "structure": {"cell": {"a": 5.032, "b": 7.572, "c": 8.547, "alpha": 77.17, "beta": 77.73, "gamma": 87.36}, "sites": [["Ba", "1a", 0, 0, 0], ["Ba", "2i", 0.1211, 0.5798, 0.7341], ["Si", "2i", 0.2589, 0.1738, 0.5595], ["B", "2i", 0.3167, 0.7597, 0.296], ["B", "2i", 0.469, 0.3047, 0.9755], ["B", "2i", 0.4787, 0.0916, 0.253], ["O", "2i", 0.0287, 0.7267, 0.3888], ["O", "2i", 0.2003, 0.3242, 0.9943], ["O", "2i", 0.2786, 0.972, 0.6724], ["O", "2i", 0.2847, 0.1783, 0.3665], ["O", "2i", 0.3551, 0.6391, 0.1784], ["O", "2i", 0.3655, 0.9451, 0.2048], ["O", "2i", 0.4041, 0.7715, 0.8954], ["O", "2i", 0.4987, 0.7057, 0.4147]], "relaxed_in": "r²SCAN", "starting_structure": "a measured one from the Crystallography Open Database"}, "values": {"binding_energy_from_the_valence_band_top_eV": 529.56, "binding_energy_shift_eV": -0.44, "initial_state_part_eV": -3.34, "screening_part_eV": 2.91, "binding_energy_from_the_valence_band_top_by_site_eV": {"O1": 529.91, "O2": 528.4, "O3": 529.86, "O4": 529.87, "O5": 529.52, "O6": 529.4, "O7": 529.74, "O8": 529.8}, "binding_energy_shift_by_site_eV": {"O1": -0.09, "O2": -1.6, "O3": -0.14, "O4": -0.13, "O5": -0.48, "O6": -0.6, "O7": -0.26, "O8": -0.2}, "initial_state_part_by_site_eV": {"O1": -3.01, "O2": -4.22, "O3": -3.03, "O4": -3.11, "O5": -3.46, "O6": -3.55, "O7": -3.23, "O8": -3.13}, "screening_part_by_site_eV": {"O1": 2.92, "O2": 2.62, "O3": 2.89, "O4": 2.98, "O5": 2.98, "O6": 2.95, "O7": 2.97, "O8": 2.93}, "counted_from": "the valence band's top", "reference_counted_from": "the Fermi level"}, "ground_state": {"method": "r²SCAN", "program": "our DFT code", "energy_above_hull_meV_per_atom": 0, "magnetic_order": "none"}, "run_times": {"this_property": ["Our DFT code, r²SCAN DFPT permittivity and Born charges with their ground state (27 atoms, 36 k-points, further k-points of its own for the field's response): 19 s on 16 vCPUs (AMD EPYC).", "pydefect, image-charge correction: 1 s on 4 vCPUs (Intel Xeon).", "Its runs, timed or not, include those on its reference."]}}